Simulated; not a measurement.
{"formula": "Mg4P6ON12", "space_group": "I-43m", "property": "Seebeck coefficient against doping and temperature", "of": {"carriers": "holes"}, "method": {"name": "Boltzmann equation at a constant relaxation time, on HSE06's bands with spin–orbit coupling, as our own script fitted them to its levels and r²SCAN's", "program": "The DFT code and BoltzTraP2 26.3.1", "known_error": "In our only tests with gaps over 1 eV in r²SCAN, on three oxides and TiCoSb, whose gaps reach 2.2 eV, it fell short of all 14 measured coefficients, typically by a third."}, "notes": ["BoltzTraP2 interpolated the bands from 71 k-points that symmetry leaves distinct, and misses further points near the edges by about 1 meV.", "Each mass is that of one parabolic band with as many holes and the same conductivity or Seebeck coefficient.", "While one sign of carrier conducts, the coefficient depends on how the relaxation time changes with energy, and not on its length. The second set of values has scattering in proportion to the density of states, which in doped crystals missed measurements by more, nearly always falling short, and sometimes had the wrong sign.", "Doping only moves the Fermi level in the static crystal's bands, which is crude at 10²¹ per cm³. Phonon drag and polarons are left out, and whether the crystal can be so doped or so heated isn't calculated.", "The remaining notes are on the crystal's structure and ground state.", "The gap in r²SCAN is typically 20 to 30% too narrow, by our tests."], "caution": "Some of these results are doubtful; see the notes after them.", "values": {"net_doping_per_cm3": [1e+18, 1e+19, 1e+20, 1e+21], "seebeck_coefficient_microvolt_per_K": {"300 K": [779, 581, 383, 188], "600 K": [831, 633, 434, 235], "900 K": [853, 655, 457, 257]}, "seebeck_coefficient_with_scattering_by_density_of_states_microvolt_per_K": {"300 K": [751, 553, 356, 176], "600 K": [837, 639, 441, 247], "900 K": [876, 678, 480, 282]}, "conductivity_over_relaxation_time_1e18_per_ohm_m_s": {"300 K": [0.008, 0.08, 0.79, 7.4], "600 K": [0.0064, 0.064, 0.63, 6.1], "900 K": [0.0055, 0.055, 0.54, 5.3]}, "fermi_level_below_the_valence_band_top_eV": {"300 K": [-0.18, -0.12, -0.06, 0.01], "600 K": [-0.4, -0.28, -0.16, -0.04], "900 K": [-0.64, -0.46, -0.28, -0.1]}, "conductivity_mass_in_electron_masses": {"300 K": [3.5, 3.5, 3.6, 3.8], "600 K": [4.4, 4.4, 4.4, 4.6], "900 K": [5.2, 5.2, 5.2, 5.3]}, "seebeck_mass_in_electron_masses": {"300 K": [9.1, 9.1, 9.1, 8.7], "600 K": [6.8, 6.8, 6.8, 6.5], "900 K": [5.4, 5.4, 5.4, 5.2]}, "highest_power_factor_over_relaxation_time_1e10_W_per_m_K2_s": {"300 K": 26, "600 K": 34, "900 K": 35}, "doping_at_that_power_factor_per_cm3": {"300 K": 1e+21, "600 K": 1e+21, "900 K": 1e+21}, "seebeck_coefficient_at_that_power_factor_microvolt_per_K": {"300 K": 188, "600 K": 235, "900 K": 257}, "gap_of_these_bands_eV": 5.31}, "structure": {"cell": {"a": 8.091}, "sites": [["Mg", "8c", 0.1487, 0.1487, 0.1487], ["P", "12d", 0.25, 0.5, 0], ["O", "2a", 0, 0, 0], ["N", "24g", 0.139, 0.139, 0.4056]], "relaxed_in": "r²SCAN", "starting_structure": "a guess, made by putting other elements into another crystal's structure, and relaxing or resizing it with learned potentials"}, "ground_state": {"method": "r²SCAN", "program": "dft", "energy_above_hull_meV_per_atom": 0, "magnetic_order": "none"}, "notes_on_the_results": {"notes": ["The bands are r²SCAN's, corrected by a fit to HSE06's own levels at 34 k-points. Near the edges the fit misses a point that is left out of it by about 1 meV, on average.", "The bands have a gap of 5.31 eV, against a gap of 4.39 eV in r²SCAN with spin–orbit coupling.", "Within 0.3 eV of their top, the valence bands have maxima at N (6 valleys), at P (2 valleys, 0.04 eV lower), at H (one valley, 0.07 eV lower) and at Γ (one valley, 0.26 eV lower). Valleys with a barrier of under 15 meV between them count as one.", "The highest power factor is sought among the dopings of 10¹⁷ to 10²¹ per cm³ that give the coefficient the carriers' own sign, and leave the Fermi level within 0.5 eV of the gap. At 300, 600 and 900 K it is still rising at one of those limits."]}, "run_times": {"this_property": ["r²SCAN+SOC single point with band energies, 4 runs (23 atoms, 32 k-points): from 8 s (bands at 2 k-points) to 43 s (bands at 89 k-points) on 16 vCPUs (AMD EPYC), summing to 77 s.", "Gaussian-process model of a hybrid's correction to the bands, 3 runs: 1 to 2 s each on 4 vCPUs (AMD EPYC), summing to 4 s.", "HSE06+SOC single point with band energies, 3 runs (23 atoms, 3×3×3 k-mesh, light settings): from 88 s (bands at 9 k-points) to 1.9 min (bands at 12 k-points) on 32 vCPUs (AMD EPYC), summing to 4.9 min.", "BoltzTraP2, band interpolation and Boltzmann transport (23 atoms, 26 bands, 71 irreducible k-points): 11 s on 4 vCPUs (AMD EPYC).", "BoltzTraP2, band interpolation and search for valleys (23 atoms, 26 bands, 71 irreducible k-points): 4 s on 4 vCPUs (AMD EPYC).", "Together these used 3.0 vCPU-hours."]}}